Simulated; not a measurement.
{"formula": "Ca5Sn2Te2", "space_group": "Cmce", "property": "band gap under pressure", "method": {"name": "r²SCAN+rVV10, from cells of slightly less and more volume with the shape and atoms relaxed, at 0 K", "program": "dft", "known_error": "In our tests of r²SCAN on nine mostly stiff crystals without moments, the gap's dE/d ln V was on average 1.0 eV from the measured one and its dE/dP 7 meV per GPa, though a soft crystal's error per GPa can be many times that."}, "notes": ["The slopes leave out spin–orbit coupling, which can change them.", "The remaining notes are on the crystal's structure and ground state.", "Without spin–orbit coupling, a narrow gap in r²SCAN+rVV10 of a compound of Sb, Te, Hg or Tl can be too wide as well as too narrow."], "caution": "Some of these results are doubtful; see the notes after them.", "structure": {"cell": {"a": 16.113, "b": 8.214, "c": 8.233}, "sites": [["Ca", "4a", 0, 0, 0], ["Ca", "16g", 0.1347, 0.1693, 0.3333], ["Sn", "8f", 0, 0.1264, 0.6263], ["Te", "8d", 0.2057, 0, 0]], "relaxed_in": "r²SCAN+rVV10", "starting_structure": "a guess, made by putting other elements into another crystal's structure, and relaxing or resizing it with learned potentials"}, "values": {"gap_slope_with_pressure_meV_per_GPa": 24.3, "gap_slope_with_log_volume_eV": -1.02, "least_direct_gap_slope_with_log_volume_eV": -0.13, "hydrostatic_bulk_modulus_GPa": 42.0}, "ground_state": {"method": "r²SCAN+rVV10", "program": "dft", "energy_above_hull_meV_per_atom": 0, "band_gap_eV": 1.04, "band_gap_with_spin_orbit_eV": 1.03, "magnetic_order": "none"}, "notes_on_the_results": {"notes": ["With 2% less and more volume (steps of 0.02 in ln V), and the shape and atoms relaxed, the pressure changes by +0.87 and −0.80 GPa, which is a bulk modulus of 42.0 GPa. Each 1% of volume changes a by 0.36%, b by 0.31% and c by 0.33%.", "The r²SCAN+rVV10 gap changes by +20 meV when squeezed and by −21 meV when stretched, so dE/d ln V is −1.02 eV and dE/dP is 24.3 meV per GPa.", "The least direct gap changes by +4 meV when squeezed and by −2 meV when stretched, so its dE/d ln V is −0.13 eV and its dE/dP is 3.1 meV per GPa.", "A slope of under 1 eV in the volume is within the method's error, so even its sign is unsure."]}, "run_times": {"this_property": ["r²SCAN+rVV10 relaxation in a fixed cell, 6 runs (18 atoms, 90 k-points): from 13 s (3 steps) to 20 s (4 steps) on 16 vCPUs, summing to 98 s.", "r²SCAN+rVV10 single point with band energies, 3 runs (18 atoms, 3×3×3 k-mesh, bands at 26 k-points): 6 to 13 s each on 16 vCPUs, summing to 26 s.", "Together these used 33 vCPU-minutes."]}}